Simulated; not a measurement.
{"formula": "VSb2", "space_group": "I4/mcm", "property": "core-level shift in X-ray photoemission", "of": {"line": "V 2p", "reference": "vanadium, in space group 229"}, "method": {"name": "r²SCAN without spin–orbit coupling, with a core electron lifted to the Fermi level on one atom in a supercell of 24 atoms, and the valence electrons relaxed (ΔSCF). Our own script subtracts the reference crystal's result", "program": "VASP 6.6.1", "known_error": "Our only tests on magnets were ten lines of Fe, Co, Ni, NiO, Co₃Sn₂S₂, CuBi₂O₄ and VN (to which r²SCAN gives moments), of which divalent Cu's lay 1.5 eV below the measured one, and the others from 0.7 below to 0.4 above, while in ionic oxides without moments most lines were about 1 eV too high. Those tests didn't try a hole again from a larger moment. The reference was allowed no moments, and allowing them could change this shift."}, "notes": ["A positive shift is a higher binding energy than the reference's. The initial-state part is from the level's depth in the ground state, and the screening part is positive where the hole is screened less well than in the reference. Satellites, vibrations and surfaces are left out.", "The reference was calculated at its measured structure.", "The remaining notes are on the crystal's structure and ground state.", "A real form can lie above another if it is made at high pressure or temperature. DFT can also misrank two forms, as r²SCAN puts rutile above anatase, and hcp Co above bcc.", "r²SCAN can give a metal moments that are too large, or that the real one lacks, and can choose the wrong order.", "r²SCAN's large moments on V made several metals' volumes over 5% too large in our tests."], "caution": "The crystal's structure or ground state is in some doubt; see the notes after the results.", "values": {"binding_energy_from_the_fermi_level_eV": 511.84, "binding_energy_shift_eV": null, "initial_state_part_eV": null, "screening_part_eV": -0.7, "counted_from": "the Fermi level", "reference_counted_from": "the Fermi level"}, "structure": {"cell": {"a": 6.542, "c": 5.999}, "sites": [["V", "4a", 0, 0, 0.25], ["Sb", "8h", 0.1546, 0.6546, 0]], "relaxed_in": "r²SCAN", "starting_structure": "a measured one from the Crystallography Open Database"}, "ground_state": {"method": "r²SCAN", "program": "our DFT code", "energy_above_hull_meV_per_atom": 105, "magnetic_order": "antiferromagnetic"}, "notes_on_the_results": {"notes": ["The spins were started in the crystal's antiferromagnetic order. The reference, vanadium, is calculated with no moments allowed, so any shift includes what the moments themselves do. Any shift or part of it that depends much on that choice is left out. The binding energy depends on it by as many eV as the shift does. The calculated moment on V, if it is real, would split the line into a multiplet. That is left out, since the level is averaged over both spins, so a spectrum's tallest peak may lie elsewhere. The hole changes its atom's valence moment from 2.1 to 3.7 μB. A real line then has satellites, and this is the energy of its best screened part.", "The level's depth is from the crystal's own cell, and the screening part from two runs of the supercell with the same settings, with the hole and without. There the hole's atom is a species of its own, and the others may have softer PAW files. A first run of the hole, continued from the ground state, lowered its atom's moment to 0.7 μB, so a second was minimised directly, from about 1.5 μB more than the atom has in the ground state, on another patched build of the same VASP. That one is 1.12 eV lower, and is the one taken. The times include both. No other start was tried.", "The remaining notes are on the crystal's structure and ground state.", "Its volume ends 6% larger and its cell's c ends 6% longer than in the measured structure from which it began, which is beyond the usual error.", "Another structure of this formula, one built by analogy with a form of CrSb₂, in space group Pnnm, lies 50 meV per atom below the crystal."]}, "run_times": {"this_property": ["VASP, r²SCAN ground state with its core levels, 2 runs: 14 s (1 atom, 25×25×25 k-mesh) and 20 min (12 atoms, 360 k-points, spin-polarised) on 16 vCPUs (AMD EPYC).", "VASP, r²SCAN ΔSCF core-level binding energy from a ground state and a core-hole run, 2 runs: 2.9 min (27 atoms, 4×4×4 k-mesh) and 8.8 min (24 atoms, 75 k-points, spin-polarised) on 16 vCPUs (AMD EPYC).", "VASP, r²SCAN core-hole run by direct minimisation (24 atoms, 75 k-points, spin-polarised): 17 min on 16 vCPUs (AMD EPYC).", "Together these used 13 vCPU-hours.", "Its runs, timed or not, include those on its reference."]}}